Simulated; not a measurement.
{"formula": "Sn", "space_group": "P6/mmm", "property": "band gap", "method": {"name": "HSE06, without phonons or spin–orbit coupling", "program": "dft", "known_error": "In our tests HSE06 closed several narrow gaps, of up to 0.3 eV, and an optical one of 0.75 eV. A zero can also be false where the real crystal has a lower symmetry."}, "notes": ["The remaining notes are on the crystal's structure and ground state.", "r²SCAN puts grey tin, the reference for Sn, about 0.1 eV per atom too far below white tin, the metal (against the real difference in Mehl et al., arXiv:2010.07168). So a metal's formation energy can be about 0.1 eV too high for each Sn atom, as our fit to measured intermetallics also finds, with a wide scatter. That changes its energy above the hull only where elemental Sn is a competing phase."], "caution": "The crystal's structure or ground state is in some doubt; see the notes after the results.", "structure": {"cell": {"a": 3.241, "c": 3.025}, "sites": [["Sn", "1a", 0, 0, 0]], "relaxed_in": "r²SCAN", "starting_structure": "a calculated one from the Alexandria database"}, "values": {"band_gap_eV": 0.0, "band_gap_with_spin_orbit_eV": null}, "measured": ["Measured on Sn (Fd-3m): band gap 0 eV (at an unstated temperature).", "Measured on Sn (α, Fd-3m): band gap 0.0 eV (300 K)."], "ground_state": {"method": "r²SCAN", "program": "dft", "energy_above_hull_meV_per_atom": 136, "band_gap_eV": 0.0, "band_gap_with_spin_orbit_eV": 0.0, "magnetic_order": "none"}, "notes_on_the_results": {"notes": ["HSE06 with spin–orbit coupling wasn't run, since so plain a metal would have no gap with it either.", "The remaining notes are on the crystal's structure and ground state.", "The crystal's relaxation began in space group Pmmn with 2 atoms in the primitive cell, and ended within 0.03 Å of the higher symmetry of space group P6/mmm.", "Another structure of this formula, a measured one (COD 9008568) in space group Fd-3m, lies 135 meV per atom below the crystal."]}, "run_times": {"this_property": ["HSE06 single point with band energies (1 atom, 9×9×9 k-mesh, bands at 4 k-points): 7 s on 16 vCPUs (AMD EPYC)."]}}